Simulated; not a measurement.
{"formula": "PbS", "space_group": "Fm-3m", "property": "phonon spectrum", "method": {"name": "harmonic phonons by finite displacements in r²SCAN+rVV10", "program": "The DFT code for the forces and phonopy 4.13 for the interpolation, with our own scripts for the force constants and sums", "known_error": "In our tests of r²SCAN on insulators without moments, the highest optical frequency at Γ, without any longitudinal shift, was typically 1.3% from the measured one (91 crystals) and the entropy at 298 K 1.2% (62), with nine in ten within about 6 and 4%, but one soft polar mode was 30% too low."}, "notes": ["The force constants are from frozen waves at 11 distinct wavevectors, on a superlattice that is at least 20 Å across.", "The LO–TO splitting is from Born charges and ε∞ found by perturbation theory with r²SCAN.", "The optical frequencies at Γ are without the shift of the longitudinal modes.", "The sums over the modes are given whether or not the crystal survives to each temperature, and leave out anharmonicity and thermal expansion.", "An instability between the calculated wavevectors could be missed, as could a weak one to a uniform strain.", "The Debye temperature is that of a Debye spectrum with the same mean frequency, and can lie far from the usual one, which rests on the sound waves.", "The dispersion's lines are in the reciprocal axes of the conventional cell, and run from Γ up to the wave that doubles the primitive cell. A point with * is interpolated, which is least sure for the lowest branches, and can make a real mode imaginary. At ζ = 0 the longitudinal modes have their shift for that direction.", "The vibrations are calculated without spin–orbit coupling, which can shift them with such heavy atoms.", "The remaining notes are on the crystal's structure and ground state.", "The ground state's two gaps alone don't show whether spin–orbit coupling has inverted the bands.", "Without spin–orbit coupling, the gap in r²SCAN+rVV10 of a compound of Pb, Bi or Po can be far wider than the real one, as it is in PbTe and Bi₂Te₃.", "With spin–orbit coupling a gap in r²SCAN+rVV10 is usually too narrow, unless the bands are inverted, so it needn't be nearer the real one than the gap without."], "structure": {"cell": {"a": 5.941}, "sites": [["Pb", "4a", 0, 0, 0], ["S", "4b", 0.5, 0.5, 0.5]], "relaxed_in": "r²SCAN+rVV10", "starting_structure": "a calculated one from the Materials Project"}, "values": {"has_imaginary_modes": false, "highest_frequency_cm-1": 246, "optical_frequencies_at_gamma_cm-1": [61, 61, 61], "highest_longitudinal_frequency_at_gamma_cm-1": 225, "frequencies_at_zone_boundary_cm-1": {"X": [41, 41, 56, 88, 88, 99], "L": [51, 51, 109, 199, 199, 239]}, "dispersion_cm-1": {"(ζ, 0, 0)": {"ζ = 0": [0, 0, 0, 61, 61, 225], "ζ = 1/4*": [19, 19, 54, 77, 77, 242], "ζ = 1/2": [33, 33, 81, 92, 92, 218], "ζ = 3/4*": [41, 41, 73, 92, 92, 165], "ζ = 1": [41, 41, 56, 88, 88, 99]}, "(ζ, ζ, 0)": {"ζ = 0": [0, 0, 0, 61, 61, 225], "ζ = 1/4": [28, 34, 65, 93, 158, 235], "ζ = 1/2": [48, 49, 94, 106, 193, 229], "ζ = 3/4": [47, 57, 73, 104, 157, 190], "ζ = 1": [41, 41, 56, 88, 88, 99]}, "(ζ, ζ, ζ)": {"ζ = 0": [0, 0, 0, 61, 61, 225], "ζ = 1/8*": [22, 22, 41, 106, 106, 227], "ζ = 1/4*": [37, 37, 76, 162, 162, 240], "ζ = 3/8*": [47, 47, 98, 191, 191, 245], "ζ = 1/2": [51, 51, 109, 199, 199, 239]}}, "density_of_states": {"bin_width_cm-1": 20, "percent_of_modes": [0, 5, 29, 6, 12, 9, 5, 6, 7, 8, 5, 8, 1]}, "mean_frequency_cm-1": 113, "mean_frequency_by_element_cm-1": {"Pb": 60, "S": 165}, "debye_temperature_of_the_mean_frequency_K": 216, "widest_gap_cm-1": 0, "zero_point_energy_meV_per_atom": 21.0, "vibrational_free_energy_meV_per_atom": {"50 K": 19, "100 K": 11, "200 K": -18, "298 K": -60, "600 K": -230, "1000 K": -517}, "vibrational_entropy_J_per_K_mol_atoms": {"50 K": 9.2, "100 K": 20.5, "200 K": 35.6, "298 K": 45.1, "600 K": 62.2, "1000 K": 74.9}, "isochoric_heat_capacity_J_per_K_mol_atoms": {"50 K": 12.8, "100 K": 19.6, "200 K": 23.3, "298 K": 24.2, "600 K": 24.7, "1000 K": 24.9}, "isochoric_specific_heat_at_298_K_J_per_g_K": 0.202, "mean_on_site_force_constant_N_per_m": {"Pb": 52, "S": 56}, "rms_displacement_along_one_axis_at_298_K_Å": {"Pb": 0.12, "S": 0.113}, "rms_displacement_along_one_axis_at_0_K_Å": {"Pb": 0.039, "S": 0.06}}, "measured": ["The measured heat capacity is 24.75 J/(K·mol of atoms), at 298 K (quoted by the CRC Handbook of Chemistry and Physics, 2000).", "The measured standard entropy is 45.85 J/(K·mol of atoms), at 298 K (assessed by Robie and Hemingway, U.S. Geological Survey Bulletin 2131, 1995).", "The measured highest zone-centre phonon that isn't an LO mode is 65 cm⁻¹, at 300 K (quoted by Zhang et al., Physical Review B, 2009).", "A measured heat capacity is at constant pressure, and so tends to lie above one at constant volume. It also includes any share of the spins and of the conduction electrons.", "A measured entropy includes any share of the spins and of the conduction electrons, and what expansion adds, which a value at a fixed volume leaves out.", "A measured frequency includes anharmonicity, which a harmonic one leaves out, and a mode that the measurement doesn't see can lie higher.", "Measured: Debye temperature 225 K (cubic NaCl, calorimetric, 3-D Debye fit to heat capacity, 50 K to room temperature).", "Measured: Debye temperature 227 K (cubic, single crystal).", "Measured: Debye temperature 225 K (NaCl type, calorimetric).", "Measured: heat capacity 49.5 J/(mol K) (298.15 K, evaluated compilation).", "Measured: highest zone-centre phonon 65.04 cm⁻¹ (300 K, zone-centre TO phonon).", "Measured: standard entropy 91.2 J/(mol K) (298.15 K, evaluated compilation).", "Measured: standard entropy 91.3 J/(mol K), or 45.6 J/(K·mol of atoms) (cubic, 298 K).", "Measured: standard entropy 91.3 J/(mol K) (cubic, 298 K).", "Measured: zone-centre LO phonon 212 cm⁻¹ (cubic).", "Measured: zone-centre LO phonon 212 cm⁻¹ (single crystal, 298 K, infrared reflectivity oscillator fit)."], "ground_state": {"method": "r²SCAN+rVV10", "program": "dft", "energy_above_hull_meV_per_atom": 0, "magnetic_order": "none"}, "notes_on_the_results": {"notes": ["The zone's boundary is listed only where a wave doubles the cell. The softest mode there has 99% of its kinetic energy on Pb, and moves the atoms mostly across the wavevector. Pb moves furthest.", "The spectrum has no gap wider than 6 cm⁻¹.", "The remaining notes are on the crystal's structure and ground state.", "The crystal's relaxation began in space group R3m with 2 atoms in the primitive cell, and ended within 0.03 Å of the higher symmetry of space group Fm-3m."]}, "run_times": {"this_property": ["r²SCAN+rVV10 single point, 6 runs: from 6 s (2 atoms, 1,024 k-points) to 21 s (4 atoms, 512 k-points) on 4 vCPUs (AMD EPYC), summing to 91 s.", "r²SCAN+rVV10 single point, 11 runs: from 10 s (8 atoms, 256 k-points) to 26 s (16 atoms, 128 k-points) on 16 vCPUs, summing to 3.1 min.", "r²SCAN DFPT permittivity and Born charges with their ground state (2 atoms, 9×9×9 k-mesh, further k-points of its own for the field's response): 82 s on 4 vCPUs (AMD EPYC).", "phonopy, phonon spectrum and thermal properties from given force constants (2 atoms): 2 s on 4 vCPUs (AMD EPYC).", "phonopy, phonon density of states from given force constants (2 atoms): 3 s on 4 vCPUs (AMD EPYC).", "phonopy, phonon dispersion from given force constants (2 atoms): 2 s on 4 vCPUs (AMD EPYC).", "Together these used 62 vCPU-minutes."]}}